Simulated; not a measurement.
{"formula": "Sc2RuIrGa4", "space_group": "Amm2", "property": "electric field gradients and quadrupole couplings", "method": {"name": "r²SCAN", "program": "dft", "known_error": "These runs use's own PAW data, which differ from the ground state's."}, "notes": ["The gradients are for atoms at rest. Vzz is the tensor's principal value of largest size. A coupling is the size of eQVzz/h, for the isotope's tabulated quadrupole moment Q (Stone, IAEA, INDC(NDS)-0833, 2021). A site's number counts its element's sites in the structure's order.", "Spin–orbit coupling is left out, which can move the gradients at and beside Ir. In our tests it moved some heavy elements' by next to nothing, and Bi's in Bi₂Se₃ by over half."], "caution": "Some of these results are doubtful; see the notes after them.", "structure": {"cell": {"a": 6.543, "b": 4.205, "c": 9.681}, "sites": [["Sc", "2a", 0, 0, 0], ["Sc", "2b", 0.5, 0, 0.1627], ["Ru", "2a", 0, 0, 0.2812], ["Ir", "2b", 0.5, 0, 0.8765], ["Ga", "4c", 0.198, 0, 0.7111], ["Ga", "4c", 0.3005, 0, 0.4459]], "relaxed_in": "r²SCAN", "starting_structure": "a calculated one from the Open Quantum Materials Database"}, "values": {"sites": {"Sc1": {"Vzz_1e21_V_per_m2": -4.04, "asymmetry": 0.67, "isotope": "45Sc", "quadrupole_coupling_size_MHz": 21.5, "highest_NQR_line_MHz": 4.38}, "Sc2": {"Vzz_1e21_V_per_m2": -3.64, "asymmetry": 0.57, "isotope": "45Sc", "quadrupole_coupling_size_MHz": 19.4, "highest_NQR_line_MHz": 4.01}, "Ru": {"Vzz_1e21_V_per_m2": 2.76, "asymmetry": 0.37, "isotope": "101Ru", "quadrupole_coupling_size_MHz": 30.7, "highest_NQR_line_MHz": 8.97}, "Ir": {"Vzz_1e21_V_per_m2": 18.5, "asymmetry": 0.33, "Vzz_axis": "along a", "isotope": "191Ir", "quadrupole_coupling_size_MHz": 366, "highest_NQR_line_MHz": 186}, "Ga1": {"Vzz_1e21_V_per_m2": 5.49, "asymmetry": 0.39, "isotope": "69Ga", "quadrupole_coupling_size_MHz": 22.7, "highest_NQR_line_MHz": 11.6}, "Ga2": {"Vzz_1e21_V_per_m2": 5.4, "asymmetry": 0.05, "isotope": "69Ga", "quadrupole_coupling_size_MHz": 22.3, "highest_NQR_line_MHz": 11.2}}}, "ground_state": {"method": "r²SCAN", "program": "dft", "energy_above_hull_meV_per_atom": 75, "magnetic_order": "none"}, "notes_on_the_results": {"notes": ["By Löwdin's projections in the DFT code, Ir's d orbitals hold 8.14 electrons, and dxy + dx²−y² − (dxz + dyz)/2 − dz² is +0.01, with z along the axis of Vzz. These counts move charge from anions to cations, so they compare only between sites with like neighbours, and to about 0.03 electron. A positive imbalance makes Vzz more positive, but uneven p orbitals, which aren't counted, often outweigh it.", "The gradient at Ir is less sure than the known error says.", "At Sc1, Sc2, Ru, Ga1 and Ga2, a coarser mesh of k-points may change the gradient by up to a quarter, or by 0.04 × 10²¹ V/m² where it is small."]}, "run_times": {"this_property": ["r²SCAN single point with electric field gradients (8 atoms, 3,240 k-points): 2.8 min on 4 vCPUs (Intel Xeon).", "r²SCAN single point with electric field gradients on a coarser k-mesh as a check (8 atoms, 1,350 k-points): 58 s on 4 vCPUs (Intel Xeon).", "r²SCAN single point (8 atoms, 750 k-points): 35 s on 4 vCPUs (AMD EPYC).", "Together these used 18 vCPU-minutes."]}}